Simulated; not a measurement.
{"formula": "CsCrGeTe3", "space_group": "P2_1/m", "property": "magnetocrystalline anisotropy and orbital moments", "method": {"name": "r²SCAN with spin–orbit coupling, in the projected form, by second variation", "program": "dft", "known_error": "On insulators with first-row d³ or high-spin d⁵ ions in our tests, it missed the measured anisotropy by up to 0.35 meV per magnetic atom. On eight of those in the DFT code, second variation missed by up to 0.13 meV, which was half of that crystal's measured value, and gave the wrong sign for one with a tiny anisotropy. r²SCAN has no unique form for spins that can tilt. On 60 random magnets with small cells, in the DFT code but with older PAW data and coarser k-meshes, the spin–orbit part in its multicollinear form, which we trust less, differed from the projected form's by a median of 21%, and had the other sign for 6. In the projected form, second variation came within 10% of self-consistent runs for 56 of the 58 of those that had both."}, "notes": ["These values belong to the calculated collinear order, which may well not be the real one, and another order would have others.", "The anisotropy is for 0 K, and includes the dipolar energy. We haven't tested the orbital moments against measurements.", "An element's sites are numbered as they come in the structure.", "The remaining notes are on the crystal's structure and ground state.", "Without a U, the gap in r²SCAN+rVV10 of a compound with moments on an open d shell can be several times too narrow.", "With spin–orbit coupling a gap in r²SCAN+rVV10 is usually too narrow, so it needn't be nearer the real one than the gap without.", "r²SCAN+rVV10 can choose the wrong magnetic order, or give one to a crystal that really has none."], "caution": "Some of these results are doubtful; see the notes after them.", "structure": {"cell": {"a": 9.442, "b": 4.077, "c": 11.393, "beta": 113.97}, "sites": [["Cs", "2e", 0.2201, 0.25, 0.2659], ["Cr", "2e", 0.6307, 0.25, 0.1567], ["Ge", "2e", 0.1139, 0.25, 0.5477], ["Te", "2e", 0.1502, 0.25, 0.7913], ["Te", "2e", 0.5835, 0.25, 0.9052], ["Te", "2e", 0.6692, 0.25, 0.4156]], "relaxed_in": "r²SCAN+rVV10", "starting_structure": "a calculated one from the Open Quantum Materials Database"}, "values": {"anisotropy_constant_MJ_per_m3": 0.19, "anisotropy_energy_meV_per_magnetic_atom": 0.24, "easy_axis": "b", "hard_axis": "[1 0 0.26]", "direction_is_clear_of_the_known_error": false, "spin_magnetisation_T": 0.17, "orbital_moments_μB": {"spins along b": {"Cr": 0.022, "Ge": 0.002, "Te1": 0.006, "Te2": 0.025, "Te3": 0.006}, "spins along [0.13 0 1]": {"Cr": 0.025, "Ge": 0.0, "Te1": 0.017, "Te2": 0.024, "Te3": 0.002}}}, "ground_state": {"method": "r²SCAN+rVV10", "program": "dft", "energy_above_hull_meV_per_atom": 14, "magnetic_order": "ferromagnetic", "kind_of_order_is_decided_in_this_method": false}, "notes_on_the_results": {"notes": ["Spin–orbit coupling is added to the collinear state by second variation. In r²SCAN the spin moments within atomic spheres are Cr 3.16, Te1 −0.07, Te2 −0.16, Te3 −0.03 μB. Without spin–orbit coupling, and on a rough k-mesh, the gap is about 0.8 eV.", "The easiest direction comes out as b. Spins along [0.13 0 1] cost 0.238 meV per magnetic atom more, and along [1 0 0.26], the hardest, 0.280. The barrier between the first two is K = 0.190 MJ/m³, to within about 0.003 from the k-points and their smearing. In our tests on insulators semilocal functionals have missed by as much as this K, so which direction is easiest is in some doubt.", "In meV per magnetic atom, the energy along [0.13 0 1] less that along b is made of +0.218 from spin–orbit coupling in second variation and +0.020 from the dipolar fields between the atoms (without a sample's shape). Half the change in each element's spin–orbit energy is Cs −0.002, Cr −0.010, Ge −0.016, Te +0.225. That splits what two elements cause together equally between them, and would add up to the first part if second order were exact.", "Orbital moments are means over a site's atoms, projected on orthogonalised (Löwdin) atomic orbitals, in second variation, and positive where parallel to the atom's spin.", "The anisotropy field 2|K|/M would be 2.74 T and the hardness 2.80, but no field, magnetic hardness or energy product is given as a value where μ₀M is under 0.2 T.", "The dipolar part is summed over the spin density of the run without spin–orbit coupling. It leaves out each atom's field on itself, taking an atom to be all the points that lie nearest to it.", "In its projected form, r²SCAN sees the spin density only along the direction that is being tested, so a tilt of the spins away from that direction has no exchange field.", "The finest k-mesh has 384 points, with a smearing of 0.05 eV. The directions are compared by their free energies at that smearing. The PAW data and the cutoff, of 528 eV, are the defaults of the DFT code.", "The remaining notes are on the crystal's structure and ground state.", "The magnetic order is undecided, since the lowest states are too close to rank with confidence.", "The gap depends on the order: in r²SCAN+rVV10 and on the same k-points, another state, with opposed spins and no net moment, has a gap that is 0.07 eV wider."]}, "run_times": {"this_property": ["r²SCAN single point (12 atoms, 48 k-points, spin-polarised): 68 s on 4 vCPUs (Intel Xeon).", "NumPy and SciPy, dipolar sum over the spin density: 21 s on 4 vCPUs (Intel Xeon).", "r²SCAN single point with force-theorem magnetic anisotropy, continued from the converged state, 2 runs (12 atoms, 48 k-points, spin-polarised): 2.5 min and 8.7 min (384-point k-mesh for the non-self-consistent bands) on 4 vCPUs (Intel Xeon).", "Together these used 51 vCPU-minutes."]}}